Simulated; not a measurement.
{"film": "amorphous InGaZnO₄ (cooled at 3 K/ps)", "defect": "one H in an oxygen vacancy", "series": "Single H atoms in oxygen vacancies in amorphous InGaZnO₄ (cooled at 3 K/ps), from site to site", "method": "Plane-wave PAW DFT in our DFT code, at the one k-point (¼, ¼, ¼) and at the film's own fixed lattice. r²SCAN found the structures, with the middle of a smooth cutoff at 330 eV in the searches and then at 540 eV. HSE06, DD-PBE0 and HISS are single points at those structures, at 510 eV. DD-PBE0 has 1/ε∞ = 0.275 of exact exchange, by the film's calculated ε∞, and HISS is a double range-separated hybrid. An even number of electrons was relaxed without spin, and then tested for a lower magnetic state in r²SCAN, but in the hybrids only at saddles with a narrow gap. \"HSE06, relaxed\" is no single point, but has each structure converged again in HSE06. At each charge DFT relaxed starting structures about the site, and for a full shell that stayed there a learned potential proposed more. The lowest form at the site was taken, which needn't be the lowest in the cell. Where hops were searched, it then settled, step by step, into any lower minimum that it reaches with its electrons kept, either over less than 0.2 eV or, if that minimum is no hop away, by a way no higher than its lowest hop. Values are for the settled form unless they say otherwise. Only forms with the H on metal were searched, and a hydroxyl beside trapped electrons may lie lower. Further electrons count as the defect's if a metal within 4.2 Å of the H has a good share of them, so their trap may be a new bond beside it. Some starts at −1 moved metals or an O by 1 to 3 Å to make room for one, and how fast such a form arises is unknown. The learned potential followed up only the first round of those starts, and only where that gave a new or lower form. A formation energy has the Fermi level at the conduction edge, counts O from ½O₂ and H from ½H₂ at rest, and has Kumagai and Oba's correction for a charge's images. A level (q/q′) is the Fermi level at which those charges tie. Levels are counted from the same method's conduction edge in the perfect cell, with its atoms at rest, so a negative one is in the gap and a positive one in the band. That edge is at Γ, from a 2×2×2 mesh. Electrons that spread over more than a quarter of the atoms are the band's, and give no value. Atoms' shares and charges, lengths and harmonic wavenumbers are r²SCAN's. A free energy adds the ideal gas and three modes for each atom that comes or goes, and no other change in the film's vibrations or edges. To see whether the glass itself had relaxed, each full shell's form was undone, with any missing O put back in the best of up to 25 holes. A form one hop away wasn't, and may include such a gain. It's the end of one of the lowest few hops, and others may end lower. In, Ga and Zn count as bonded to O within 2.65, 2.35 and 2.5 Å, and to H within 2.45, 2.2 and 2.25. A bond to O is broken or made if it passes that by 0.15 Å on both sides. Coordinates are in Å from the O, the vacant site, the H or the middle of two H.", "film's_making": "The film is modelled by 8 cubic, periodic and stoichiometric cells of 168 atoms, with no surface and no hydrogen of their own. A learned potential cooled each from a melt, at 3 K/ps from 1,900 to 700 K, at no pressure. r²SCAN relaxed the cells to zero pressure, though a cube keeps a shear stress of about 1 GPa, and aged them: it put a vacancy (neutral, and +2) or a proton at each O, or a hydride beside each metal atom, relaxed, undid that and relaxed again, and kept any form that was over 0.04 eV lower with no O–O or metal–metal bond. A wider search can still find lower ones. A sputtered or ALD film isn't made so, and its structure may differ.", "known_errors": "At 34 sites r²SCAN's search was repeated with twice the effort and another seed. Of their 60 forms, 49 kept their energy within 0.05 eV. Seven came out lower, by up to 0.4 eV (about 30% of r²SCAN's gap), and four higher, by up to 0.75. Forms in five compositions were relaxed again in cells eight times as large, in r²SCAN at the lower cutoff and with no new search. Some bare vacancies then gave their electrons to the band, and fell by 0.4 to 1.5 eV (30% of r²SCAN's gap or more), so the small cell can hold forms that a film wouldn't. They were all three neutral ones whose filled level lay within 0.3 eV of the conduction edge, three of 13 from there to 0.7, and seven of nine at +1 within 0.6, but none of 13 deeper forms. With electrons kept at the defect, 39 levels moved by 0.05 eV (root mean square; 4% of that gap), and 81 formation energies by 0.06, but 20 others, in which more than five atoms move over 0.5 Å, by 0.18 (15%). At the same structures, 16 r²SCAN levels differed in VASP by 0.04 eV, and 40 formation energies by 0.07 (root mean squares; 3 and 5% of the gap). From each method's conduction edge, 29 levels lay on average 0.57 eV higher in r²SCAN than in the RPA with G₀W₀'s edge, and 0.40 higher in HSE06 (19 and 14% of G₀W₀'s gap). DD-PBE0's and HISS's differed from the RPA's by 2 and 5% of it (root mean squares), though their gaps are 17% wider. Those tests were made before starts that rearrange the film were added at −1. With about twice the starts, that form's energy then stayed within 0.05 eV at 11 of 16 sites, fell at two, by up to 0.7 eV (about half of r²SCAN's gap), and rose at three, by up to 0.5. In cells eight times as large, 20 forms with two electrons trapped beside one H were relaxed again too. Five of the nine whose filled level lay over r²SCAN's conduction edge or within 0.3 eV of it gave them to the band, but none of 11 deeper ones. With their electrons kept, their levels moved by 0.05 eV (root mean square; 3% of r²SCAN's gap). ", "lab_check": "We found no measured thermodynamic level or formation energy of this defect in an amorphous film, so those and their trends with composition are unchecked. In crystalline ZnO, r²SCAN makes H on an O site a shallow donor, as is observed. Five of hydrogen's harmonic wavenumbers in crystalline ZnO and In₂O₃ were 5.3% from measured ones in r²SCAN (root mean square, with the stretches' anharmonicity taken out), which just misses our bar of 5%. This defect's two were 8% low and 5% high. HSE06's gap of amorphous InGaZnO₄ is 21% under measured ones, and DD-PBE0's and HISS's are 8 to 9% over.", "cell": {"atoms": "In24 Ga24 Zn24 O96", "side_Å": 12.9, "film's_density_g/cm³": 5.88}, "site": "cell 6, site 91 (InGaZn), an O that was chosen at random, apart from its cell's others", "that_O_in_the_perfect_film": {"its_metals_(and_how_many_O_each_has)": "Ga at 1.88 Å (5 O), Zn at 1.90 Å (4 O), In at 2.05 Å (5 O)", "Bader_charge_e": -1.29, "electron's_potential_energy_over_the_mean_at_O_eV": 0.09, "atoms_within_3.5_Å_xyz": "O 0.00 0.00 0.00; Ga 0.83 -1.42 0.91; Zn 0.30 0.04 -1.88; In -1.02 0.91 1.53; O -0.22 -1.02 2.62; O -0.45 -2.82 0.45; O 2.13 0.71 -1.92; O 2.29 -0.68 1.86; O 1.04 2.91 -0.34; O 2.21 -2.21 -0.22; Ga 2.57 1.93 -0.65; O 1.08 -1.79 -2.55; O -2.79 1.87 -0.54; O 0.40 1.60 3.02"}, "cell's_gap_eV": {"r²SCAN": 1.44, "HSE06": 2.57, "DD-PBE0": 3.51, "HISS": 3.5, "HSE06, relaxed": 2.64}, "calculated_static_permittivity_in_the_correction": 12.8, "charges": [{"charge": "+1", "starting_structures": "26", "hydrogen_is": "H on metal", "hydrogen": [{"nearest_O_Å": 2.876, "its_metals": "Zn at 1.74 Å (3 O), In at 1.88 Å (4 O)", "Bader_charge_e": -0.41}], "from_the_chosen_site_Å": 0.58, "film's_change": {"furthest_move": "O by 0.78 Å", "move_over_0.5_Å": "1 O and 1 Ga", "bonds_broken": "1 Ga–O and 1 Zn–O", "bonds_made": "1 Ga–O and 1 Zn–O"}, "atoms_within_3.5_Å_xyz": "H 0.00 0.00 0.00; Zn 0.74 -0.25 -1.56; In -0.44 0.69 1.70; O 2.52 0.38 -1.34; O -2.33 1.72 -0.38; O 0.07 -2.91 0.55; Ga 1.56 -2.13 1.48; O 0.29 -1.21 2.78; O 1.69 2.47 0.60; O -2.45 0.13 2.15; O -0.11 0.12 -3.27; O -0.88 2.85 1.66; O 1.61 -1.98 -2.28; O 2.73 -0.76 1.98", "H's_wavenumbers_cm⁻¹": [1448, 637, 591], "formation_energy_eV": {"r²SCAN": 2.9, "HSE06": 2.95, "DD-PBE0": 3.37, "HISS": 3.53, "HSE06, relaxed": 2.98}, "of_which_the_images'_correction_in_r²SCAN_eV": 0.09, "to_add_for_a_free_energy_eV": {"for its O, against 0.2 bar of O₂": {"100 °C": -0.39}, "for its H, against 0.05 bar of H₂": {"100 °C": 0.28}, "note": "Those two gases can't be in equilibrium together. In H₂, water sets a far lower potential for O, which wasn't calculated."}}, {"charge": "0", "starting_structures": "8, of which 6 gave electrons to the conduction band", "hydrogen_is": "H on metal", "hydrogen": [{"nearest_O_Å": 2.397, "its_metals": "Ga at 1.61 Å (3 O), In at 2.02 Å (4 O)", "Bader_charge_e": -0.46}], "trapped_electrons": {"of_the_highest_filled_level": "In with 4 O has 19% (and gains 0.39 e), Zn with 3 O has 8% (and gains 0.08 e), In with 4 O has 7% (and gains 0.13 e)", "closest_of_those_metals": "In–Zn at 3.16 Å, against 3.22 in the perfect film"}, "from_the_chosen_site_Å": 1.1, "film's_change": {"furthest_move": "O by 3.02 Å", "move_over_0.5_Å": "7 O, 3 Zn and 2 In", "bonds_broken": "3 In–O, 1 Ga–O and 4 Zn–O", "bonds_made": "2 In–O, 1 Ga–O and 5 Zn–O"}, "trapped_electrons'_Kohn–Sham_level_eV": {"r²SCAN": -0.03, "HSE06": -0.42, "DD-PBE0": -1.2, "HISS": -0.77}, "formation_energy_eV": {"r²SCAN": 5.67, "HSE06": 5.73, "DD-PBE0": 5.8, "HISS": 6.23}}, {"charge": "−1", "starting_structures": "58, of which 30 gave electrons to the conduction band, 4 trapped their charge elsewhere in the film and 1 went to another place or bonding", "hydrogen_is": "H on metal", "hydrogen": [{"nearest_O_Å": 2.57, "its_metals": "Zn at 1.56 Å (3 O)", "Bader_charge_e": -0.4}], "trapped_electrons": {"of_the_highest_filled_level": "In with 3 O has 20% (and gains 0.66 e), Ga with 3 O has 14% (and gains 0.59 e)", "closest_of_those_metals": "In–Ga at 2.66 Å, against 3.03 in the perfect film"}, "from_the_chosen_site_Å": 1.96, "film's_change": {"furthest_move": "O by 0.77 Å", "move_over_0.5_Å": "1 O and 1 Zn", "bonds_broken": "1 Ga–O", "bonds_made": "1 Zn–O"}, "atoms_within_3.5_Å_xyz": "H 0.00 0.00 0.00; Zn 1.15 0.84 -0.63; O 0.59 -1.57 1.94; In 1.47 -2.14 0.10; O -2.26 0.19 -1.44; Ga 1.75 -0.01 2.06; O 2.25 -0.81 -1.35; O 0.35 1.42 -2.33; Ga -0.94 0.17 -2.72; Zn -2.73 1.72 -0.38; O -0.01 -3.15 -0.90; O 2.88 1.58 -0.27; In 0.09 1.96 2.71; O 3.14 -1.00 1.11; O -0.03 -1.39 -3.21", "H's_wavenumbers_cm⁻¹": [1747, 627, 520], "trapped_electrons'_Kohn–Sham_level_eV": {"r²SCAN": -0.47, "HSE06": -1.14, "DD-PBE0": -2.0, "HISS": -1.73, "HSE06, relaxed": -1.22}, "formation_energy_eV": {"r²SCAN": 4.88, "HSE06": 4.56, "DD-PBE0": 4.2, "HISS": 4.55, "HSE06, relaxed": 4.51}, "of_which_the_images'_correction_in_r²SCAN_eV": 0.1, "to_add_for_a_free_energy_eV": {"for its O, against 0.2 bar of O₂": {"100 °C": -0.39}, "for its H, against 0.05 bar of H₂": {"100 °C": 0.29}, "note": "Those two gases can't be in equilibrium together. In H₂, water sets a far lower potential for O, which wasn't calculated."}}], "level_(+1/−1)_from_the_conduction_edge_eV": {"r²SCAN": 0.99, "HSE06": 0.8, "DD-PBE0": 0.42, "HISS": 0.51, "HSE06, relaxed": 0.77}, "stable_charge_at_the_conduction_edge,_before_any_hop": {"r²SCAN": "+1", "HSE06": "+1", "DD-PBE0": "+1", "HISS": "+1", "HSE06, relaxed": "+1"}, "those_methods_agree_on_it": true, "formation_energy_of_this_site's_vacancy_with_no_H,_before_any_settling_elsewhere,_by_charge_eV": {"+2": {"r²SCAN": 3.63, "HSE06": 3.99, "DD-PBE0": 4.87, "HISS": 5.24, "HSE06, relaxed": 4.0}, "0": {"r²SCAN": 3.65, "HSE06": 3.44, "DD-PBE0": 3.5, "HISS": 3.88, "HSE06, relaxed": 3.42}}, "energy_of_filling_it_from_H₂,_for_each_H,_with_electrons_at_the_conduction_edge_eV": {"from charge 0 to +1": {"r²SCAN": -0.75, "HSE06": -0.49, "DD-PBE0": -0.13, "HISS": -0.35, "HSE06, relaxed": -0.45}, "from charge +2 to +1": {"r²SCAN": -0.73, "HSE06": -1.04, "DD-PBE0": -1.5, "HISS": -1.71, "HSE06, relaxed": -1.03}}, "notes": ["At charge 0, in r²SCAN, HSE06 and relaxed HSE06, the highest filled level lies over the conduction edge or within 0.6 eV of it, so in a larger cell the band may take its electrons.", "At charge 0, relaxing in HSE06 led to another structure, with a move of 0.5 Å, so that has no value.", "At charge −1, the film doesn't go back once the defect is undone, but in r²SCAN stays 0.13 eV over where it began."], "note_on_the_runs": "A run of rough relaxations has up to four, with the time of all and the steps of the longest.", "run_times": ["rough r²SCAN relaxations of a search, in our DFT code, 13 runs (168 atoms): 52 to 312 s each on 8 vCPUs (AMD EPYC).", "relaxations with a learned potential, and not DFT, 2 runs (168 atoms): 3 to 4 s each on one shared H100.", "rough r²SCAN relaxations of a search, in our DFT code, 28 runs (168 atoms): 66 to 1,801 s each on 4 vCPUs (AMD EPYC, Intel Xeon).", "r²SCAN relaxation and single point, in our DFT code, 6 runs (168 atoms): 199 to 601 s each on 8 vCPUs (AMD EPYC, Intel Xeon).", "single points in HSE06, DD-PBE0, HISS, with the search for lower states, in our DFT code, 2 runs (168 atoms): 43 to 46 s each on one H200.", "HSE06 relaxation and single point, in our DFT code, 2 runs (168 atoms): 21 to 27 s each on one H200.", "r²SCAN force constants by finite differences, in our DFT code, 3 runs (168 atoms): 209 to 385 s each on 8 vCPUs (AMD EPYC, Intel Xeon).", "single points in HSE06, DD-PBE0, HISS, with the search for lower states, in our DFT code, 2 runs (168 atoms): 42 to 90 s each on one H100.", "HSE06 relaxation and single point, in our DFT code, 2 runs (168 atoms): 38 to 56 s each on one H100.", "the molecule O₂ in each method, in our DFT code (2 atoms): 256 s on 8 vCPUs (AMD EPYC).", "the molecule H₂ in each method, in our DFT code (2 atoms): 149 s on 8 vCPUs (AMD EPYC).", "single points in r²SCAN, HSE06, DD-PBE0, HISS, with the search for lower states, in our DFT code (168 atoms): 142 s on one H200.", "single points in HSE06, with the search for lower states, in our DFT code (168 atoms): 34 s on one H200."]}